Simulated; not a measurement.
{"formula": "MgAl(HPO4)(PO4)·2H2O", "space_group": "P2_1", "property": "relaxed structure and formation energy", "method": {"name": "r²SCAN", "program": "dft", "known_error": "On oxides and halides in our tests, it missed measured formation enthalpies by 0.07 eV per atom and volumes by 1% on average. Its competing phases and elements may have used any of our builds. Put on one zero, their energies agreed within 0.13 meV per atom in nine of ten, but about one magnetic run in fifty ended in another state."}, "notes": ["A learned potential took the relaxation's first steps, and DFT finished it. No distortion of lower symmetry was looked for, except any that an order of spins or orbitals brings, so the crystal may be unstable against one.", "The hull is built from a list of measured and predicted phases of these elements, in the same method. Most of those were relaxed by a learned potential and then loosely by DFT, which in a few left the potential's cell as it was.", "The formation energy leaves out zero-point energy, which matters with so much hydrogen.", "A label such as H1 counts that element's sites, in the structure's order.", "Our list of phases has no other structure of this formula, so none was compared.", "The gap in r²SCAN is typically 20 to 30% too narrow, by our tests."], "structure": {"cell": {"a": 4.986, "b": 7.767, "c": 9.933, "beta": 102.92}, "sites": [["Mg", "2a", 0.0132, -0.0058, 0.3484], ["Al", "2a", 0.2249, 0.5403, 0.1265], ["H", "2a", 0.249, 0.1447, 0.1678], ["H", "2a", 0.25, 0.7367, 0.8297], ["H", "2a", 0.2484, 0.8252, 0.6893], ["H", "2a", 0.2847, 0.2741, 0.4934], ["H", "2a", 0.4143, 0.9739, 0.2054], ["P", "2a", 0.3087, 0.2571, 0.9201], ["P", "2a", 0.3614, 0.6092, 0.4353], ["O", "2a", 0.1129, 0.1029, 0.8838], ["O", "2a", 0.1583, 0.7379, 0.7327], ["O", "2a", 0.2106, 0.7767, 0.4128], ["O", "2a", 0.2337, 0.0281, 0.1996], ["O", "2a", 0.238, 0.4775, 0.5165], ["O", "2a", 0.252, 0.3377, 0.054], ["O", "2a", 0.2853, 0.3826, 0.8035], ["O", "2a", 0.3297, 0.149, 0.4823], ["O", "2a", 0.3942, 0.6851, 0.0372], ["O", "2a", 0.3983, 0.5234, 0.2989]], "relaxed_in": "r²SCAN", "before_relaxation": {"source": "a calculated one from the Materials Cloud three-dimensional crystals database, as copied in the data set Massive Atomic Diversity", "space_group": "P2_1", "cell": {"a": 4.971, "b": 7.707, "c": 9.924, "beta": 103.05}, "sites": [["Mg", "2a", 0.0117, 0, 0.3474], ["Al", "2a", 0.2215, 0.5383, 0.1275], ["H", "2a", 0.2391, 0.1469, 0.1607], ["H", "2a", 0.2547, 0.7307, 0.8367], ["H", "2a", 0.2709, 0.8293, 0.6993], ["H", "2a", 0.2844, 0.2873, 0.4933], ["H", "2a", 0.4104, 0.973, 0.2022], ["P", "2a", 0.3134, 0.2562, 0.9193], ["P", "2a", 0.3667, 0.6101, 0.4351], ["O", "2a", 0.1183, 0.0994, 0.8786], ["O", "2a", 0.1678, 0.7401, 0.7372], ["O", "2a", 0.2058, 0.7767, 0.4085], ["O", "2a", 0.2253, 0.0287, 0.1961], ["O", "2a", 0.2409, 0.4746, 0.5163], ["O", "2a", 0.2483, 0.3333, 0.0543], ["O", "2a", 0.2965, 0.3858, 0.8036], ["O", "2a", 0.3265, 0.1548, 0.4808], ["O", "2a", 0.3858, 0.6841, 0.0336], ["O", "2a", 0.4088, 0.5198, 0.299]]}}, "values": {"formation_energy_eV_per_atom": -2.124, "energy_above_hull_meV_per_atom": 8, "cohesive_energy_eV_per_atom": 4.87, "band_gap_eV": 6.02, "gap_is_direct": false, "least_direct_gap_eV": 6.09, "density_g_per_cm3": 2.46, "volume_Å3_per_atom": 9.87, "magnetic_order": "none", "dimensions_of_bonding": 3, "is_polar": true, "nearest_neighbours_Å": {"H–O": 0.97, "P–O": 1.49, "Al–O": 1.73, "Mg–O": 1.99}, "neighbours": {"Mg": "6 O at 1.99 to 2.18 Å [MgO₆ octahedron, angles 81 to 96°]", "Al": "4 O at 1.73 to 1.76 Å [AlO₄ tetrahedron, angles 106 to 113°]", "H1": "1 O at 0.97 Å, facing 1 O at 1.88 Å (O–H···O 163°)", "H2": "1 O at 0.97 Å, facing 1 O at 2.06 Å (O–H···O 167°)", "H3": "1 O at 0.97 Å, facing 1 O at 2.32 Å (O–H···O 150°)", "H4 and H5": "1 O at 0.98 to 1.01 Å, facing 1 O at 1.62 to 1.68 Å (O–H···O 174 to 175°)", "P1 and P2": "4 O at 1.49 to 1.60 Å", "O1, O6, O9 and O10": "1 P at 1.54 to 1.56 Å and 1 Al at 1.73 to 1.76 Å (P–O–Al 129 to 142°)", "O2 and O4": "2 H at 0.97 to 0.98 Å (106 to 107° apart) and 1 Mg at 2.05 to 2.16 Å", "O3, O5 and O7": "1 P at 1.49 to 1.52 Å and 1 Mg at 1.99 to 2.06 Å", "O8": "1 H at 1.01 Å, 1 P at 1.60 Å and 1 Mg at 2.18 Å"}, "lowest_mixture_of_other_formulas": [{"formula": "AlPO4·2H2O", "space_group": "P2_1/c", "share_of_atoms": 0.474, "formation_energy_eV_per_atom": -1.968, "structure_is_from": "the Materials Project"}, {"formula": "Mg2P2O7·2H2O", "space_group": "P2_1/c", "share_of_atoms": 0.447, "formation_energy_eV_per_atom": -2.178, "structure_is_from": "the Materials Project"}, {"formula": "AlPO4", "space_group": "P3_221", "share_of_atoms": 0.079, "formation_energy_eV_per_atom": -2.86, "structure_is_from": "the Materials Project"}], "energy_above_that_mixture_meV_per_atom": 8}, "notes_on_the_results": {"notes": ["Through its 6 O, Mg shares corners with 4 P. Through its 4 O, Al shares corners with 4 P. Through its 4 O, P1 shares corners with 1 Mg and 3 Al. Through its 4 O, P2 shares corners with 3 Mg and 1 Al.", "The formation energy is relative to hcp Mg, fcc Al, H₂ molecules, black P (measured enthalpies usually start from red P or else from white P, which lies higher) and O₂ molecules.", "No moments survive from a start with parallel spins.", "The band gap is indirect, from the zone-boundary point k = (0.5, 0, −0.5) to Γ. The least direct gap lies at Γ. Here k is in the reciprocal axes of the conventional cell."]}, "run_times": {"relaxation_and_ground_state": ["The learned potential PET-MAD, first guess at the structure, which DFT may not use (38 atoms): 23 s on 4 vCPUs (AMD EPYC).", "r²SCAN single point (38 atoms, 30 k-points, spin-polarised): 3 s on one H100 GPU.", "r²SCAN single point (38 atoms, 108 k-points): 64 s on 4 vCPUs (Intel Xeon 6975P-C).", "r²SCAN relaxation (38 atoms, 30 k-points, 7 steps): 4 s on one H100 GPU.", "r²SCAN single point with band energies, 2 runs (38 atoms, 30 k-points): 33 s (bands at 16 k-points) and 67 s (bands at 77 k-points) on 4 vCPUs (Intel Xeon 6975P-C).", "Together these used 12 vCPU-minutes and 7 s of an H100."]}}